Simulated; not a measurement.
{"step": "SiHF2* → SiHF* + F*", "face": "CoSi₂(110)", "about": "Part of a network of reactions for the thermal atomic layer deposition of CoSi2 on itself. The slab was cut from the crystal at rev-vdW-DF2's lattice (a = 5.349 Å), and is 7.6 Å thick, with its lowest 60% of atoms held and Co and Si outermost. In rev-vdW-DF2 its surface energy is 16% above that of the lowest face that was tried, (111), at chemical potentials midway between those of the film's equilibria with its two neighbouring solids. In rev-vdW-DF2's tests of this slab with Cl, CO and an adatom, a finer k-mesh than the energies' moved an energy of adsorption by up to 0.03 eV (1.8%), a wider cell (where the site was the same) by 0.02 eV (1.3%), and more held layers by 0.03 eV (1.8%), where the percentages are of those energies' mean size.", "method": "Plane-wave PAW DFT in our DFT code. rev-vdW-DF2 made the structures and vibrations, from starts that learned potentials proposed, and r²SCAN+rVV10, optB88-vdW and RPBE are single points on those structures. optB88-vdW is close kin to rev-vdW-DF2, so their agreement shows little, and RPBE has no dispersion, so it binds large fragments too weakly. A star marks what is adsorbed. Each fragment is alone in its cell on a clean face, where a film that grows is crowded and rough. Energies are electronic, with no zero-point energy unless they say so. The slab is Co30Si60, with its lowest 54 atoms held, in a cell of 1.21 nm² by 25 Å, with a dipole correction. Its k-mesh is 2×2 shifted for structures and 3×3 shifted for energies, which are extrapolated from a Gaussian smearing of 0.2 eV. Each energy had a search for lower electronic states. rev-vdW-DF2's also tested for a magnet, and the other methods have spin only where it found one. Wavenumbers are with the slab held still, so by the reduced mass the stretch of a bond to one of its atoms is too low, by up to about half where that atom is much the lighter. Reactants and products are each at their lowest found, and apart, from runs that aren't among those timed here. Atoms count as bonded within 1.22 times the sum of their covalent radii plus 0.1 Å, and hollows of different stacking aren't told apart.", "search": "The learned potential PET-MAD began 18 scans and 40 guesses with the bonds half made, and refined the lowest, which it also tried at 24 other places. Another learned potential climbed from 32 copies of the lowest tops. DFT tried 4 of the lowest paths, and a lower one may exist. Moves between sites and conformers are taken to be faster than the step. One calculator jumped between all these structures, which is the likely cause of any warning on its trajectory's energy.", "known_errors": ["Against 15 barriers of small molecules on Ru, Rh, Ir and NiAl, derived from measurements (three are those of functionals that match molecular beams, one of them RPBE), the mean absolute error was 0.41 eV (46% of the mean size) in rev-vdW-DF2, 0.50 (55%) in r²SCAN+rVV10, 0.35 (39%) in optB88-vdW and 0.16 (18%) in RPBE. On average rev-vdW-DF2 put the 7 from the gas 0.56 eV (77%) too low, the 5 splittings on the surface 0.29 eV (31%) too low and the 3 recombinations 0.28 eV (22%) too high. In rev-vdW-DF2, 29 differences between them of over 0.2 eV (0.87 on average) were 58% off, and 86% had the right sign. So rev-vdW-DF2 missed our pass mark (0.2 eV and 25%, with differences under 50% off and 85% right in sign). RPBE met it. Trends between faces are barely tested. No measured case had a halogen, a precursor or a large ligand, or was on Mo or a silicide.", "A random 162 steps were searched again on PET-MAD alone, about three times as hard and from another seed. In rev-vdW-DF2 its top was over 0.1 eV lower (about 14% of a typical barrier) in 24, and that much higher in 11. Only 10 of the lower ones were converged saddles that lead to the products, and those were at most 0.5 eV lower.", "As a test of the program alone, VASP made r²SCAN+rVV10 single points on the same structures for 1099 steps of smaller fragments without spin. Its barriers differed from our DFT code's by a mean 0.004 eV (0.6% of their mean size), and by at most 0.03."], "outcome": "The top is a saddle that was converged on DFT's forces, with a negative curvature along its mode. DFT relaxations from its two sides gave the structures before and after it. Those could stop at 0.05 eV/Å, so either may be a shelf and no true minimum.", "top_above_the_reactants_eV": {"rev-vdW-DF2": 0.65, "r²SCAN+rVV10": 0.77, "optB88-vdW": 0.62, "RPBE": 0.73, "range": "0.15 eV, 22% of their mean size (0.15 eV without RPBE)"}, "reaction_energy_eV": {"rev-vdW-DF2": 0.36, "r²SCAN+rVV10": 0.43, "optB88-vdW": 0.33, "RPBE": 0.42, "range": "0.10 eV, 26% of their mean size (0.10 eV without RPBE)", "signs": "agree"}, "rates": {"about": "By transition-state theory, at kT/h over the highest in free energy of the top and the two sides, with no tunnelling, diffusion or count of equivalent paths. Where two fragments meet, a constant is per site, and is to be multiplied by both coverages. The adsorbate's atoms vibrate harmonically on a rigid slab, with imaginary modes and those under 50 cm⁻¹ raised to that, which understates the entropy of what is loosely bound.", "°C": [200, 300, 400], "forward": {"rev-vdW-DF2_zero_point_change_to_the_top_eV": -0.03, "rev-vdW-DF2_prefactor_over_the_top_at_300_°C_per_s": "8.9e+12", "log10_rate_constant_per_s": {"rev-vdW-DF2": [6.3, 7.5, 8.3], "r²SCAN+rVV10": [5.0, 6.5, 7.5], "optB88-vdW": [6.6, 7.8, 8.6], "RPBE": [5.4, 6.8, 7.8], "range": [1.6, 1.3, 1.1], "range_without_RPBE": [1.6, 1.3, 1.1]}}, "backward": {"rev-vdW-DF2_zero_point_change_to_the_top_eV": -0.01, "rev-vdW-DF2_prefactor_over_the_top_at_300_°C_per_s": "2.8e+12", "log10_rate_constant_per_s": {"rev-vdW-DF2": [9.4, 10.0, 10.3], "r²SCAN+rVV10": [8.9, 9.6, 10.0], "optB88-vdW": [9.5, 10.0, 10.4], "RPBE": [9.2, 9.8, 10.2], "range": [0.6, 0.4, 0.4], "range_without_RPBE": [0.6, 0.4, 0.4]}}}, "in_rev-vdW-DF2": {"apart": {"SiHF2*": "Si to 1 Co and 1 Si; H to 1 Co", "F*": "F to 1 Si", "SiHF*": "Si to 1 Co and 1 Si"}, "along_the_path": {"before": {"eV_against_the_top_on_the_structures_mesh": -0.43, "parting_F1–Si2_Å": 1.63, "bonded": "Si to 1 Co"}, "top": {"eV_against_the_top_on_the_structures_mesh": 0.0, "parting_F1–Si2_Å": 2.62, "bonded": "F to 1 Si; Si to 1 Co"}, "after": {"eV_against_the_top_on_the_structures_mesh": -0.3, "parting_F1–Si2_Å": 3.95, "bonded": "F to 1 Si; Si to 1 Co and 2 Si"}}, "at_the_top": {"bonds_to_the_slab_Å": {"F1–Si(s)": [1.69], "Si2–Co(s)": [2.12]}, "own_bonds_Å": {"Si2–H3": 1.5, "Si2–F4": 1.61}, "bader_charge_e": -0.51, "bader_charges_e": {"F1": -0.88, "Si2": 1.84, "H3": -0.62, "F4": -0.85}, "work_function_eV": {"clean": 5.09, "with_it": 5.12}, "d_band_centre_of_the_bonded_atoms_when_clean_eV": -1.17, "largest_move_of_a_slab_atom_Å": 0.22, "wavenumbers_cm-1": "43i 59 101 124 138 190 345 483 543 829 846 2107", "structure_Å": "F1 0.00 0.00 1.58; Si2 2.27 -1.19 2.14; H3 2.46 -0.08 3.13; F4 1.81 -2.40 3.10; Si(s) 0.68 0.12 0.03; Co(s) 2.53 -1.27 0.04"}}, "run_times": ["a search for a fragment's poses with the learned potential PET-MAD (94 atoms): 834 s on 16 vCPUs (AMD EPYC).", "a search for a step's saddles with the learned potential PET-MAD (94 atoms): 1,960 s on 16 vCPUs (Intel Xeon).", "rev-vdW-DF2 search for a saddle and its ends in our DFT code, with the learned potential PET-MAD choosing the steps, 2 runs (94 atoms): 923 to 972 s each on 16 vCPUs (AMD EPYC, Intel Xeon).", "rev-vdW-DF2 relaxation of a slab in our DFT code (90 atoms): 25 s on 16 vCPUs (AMD EPYC).", "rev-vdW-DF2 single point on a slab in our DFT code, with a search for lower electronic states, 3 runs (90 to 94 atoms): 59 to 470 s each on 16 vCPUs (AMD EPYC, Intel Xeon).", "r²SCAN+rVV10 single point on a slab in our DFT code, with a search for lower electronic states, 2 runs (90 to 94 atoms): 132 to 211 s each on 16 vCPUs (AMD EPYC).", "optB88-vdW single point on a slab in our DFT code, with a search for lower electronic states, 2 runs (90 to 94 atoms): 67 to 154 s each on 16 vCPUs (AMD EPYC, Intel Xeon).", "RPBE single point on a slab in our DFT code, with a search for lower electronic states, 2 runs (90 to 94 atoms): 33 to 38 s each on 16 vCPUs (AMD EPYC).", "searches for saddles and their ends with a learned potential, and not DFT (94 atoms): 34 s on one shared H100.", "rev-vdW-DF2 force constants of an adsorbate by finite differences in our DFT code (94 atoms): 379 s on 16 vCPUs (AMD EPYC)."]}